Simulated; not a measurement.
{"formula": "Y3Co4Ge4", "space_group": "Immm", "property": "Bader charges", "method": {"name": "r²SCAN, with Bader's analysis of the density", "program": "our DFT code", "known_error": "In our tests on over 100 crystals, our DFT code's and VASP's mean charges of an element differed by 0.01 e in the median, and by about 0.3 e at most, in perchlorates, where our DFT code's match a calculation with all the electrons."}, "notes": ["Sites are numbered by element in the order of the structure's list, and are given only where an element's atoms differ by 0.05 e or more.", "A Bader charge is not an oxidation state: in a salt it's usually smaller, and in an alloy it also counts how the atoms share the space.", "Our own script averages the atoms' charges, and gives any maximum of the density on a bond between two like atoms of a non-metal or metalloid to those atoms.", "Electrons between the atoms, as in an electride, count as an atom's unless the density has a maximum there.", "The remaining notes are on the crystal's structure and ground state.", "r²SCAN puts the magnetic metals Cr, Fe and Co too low in energy beside many of their compounds, so one that has been made can seem unstable, most of all where that element is among its competing phases.", "r²SCAN can give a metal moments that are too large, or that the real one lacks, and can choose the wrong order."], "caution": "The crystal's structure or ground state is in some doubt; see the notes after the results.", "structure": {"cell": {"a": 3.868, "b": 4.062, "c": 24.061}, "sites": [["Y", "2a", 0, 0, 0], ["Y", "4j", 0.5, 0, 0.3512], ["Co", "4i", 0, 0, 0.2507], ["Co", "4j", 0.5, 0, 0.0991], ["Ge", "4i", 0, 0, 0.4476], ["Ge", "4j", 0.5, 0, 0.1975]], "relaxed_in": "r²SCAN", "starting_structure": "a calculated one from the Alexandria database"}, "values": {"mean_charges_e": {"Y": 1.71, "Co": -0.51, "Ge": -0.77}, "charges_of_unlike_sites_e": {"Co1": -0.32, "Co2": -0.71, "Ge1": -0.96, "Ge2": -0.58}, "mean_basin_volumes_Å3": {"Y": 15.1, "Co": 16.0, "Ge": 20.0}}, "ground_state": {"method": "r²SCAN", "program": "our DFT code", "energy_above_hull_meV_per_atom": 65, "magnetic_order": "ferromagnetic", "kind_of_order_is_decided_in_this_method": false}, "notes_on_the_results": {"notes": ["The remaining notes are on the crystal's structure and ground state.", "The magnetic order is undecided, since the lowest states are too close to rank with confidence."]}, "run_times": {"this_property": ["Our DFT code, r²SCAN single point with Bader charges (11 atoms, 648 k-points, spin-polarised): 74 s on 16 vCPUs (AMD EPYC)."]}}